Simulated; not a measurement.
{"formula": "WMo3Te4S4", "space_group": "P-6m2", "property": "phonon spectrum", "method": {"name": "harmonic phonons by finite displacements in r²SCAN+rVV10", "program": "The DFT code for the forces and phonopy 4.13 for the interpolation, with our own scripts for the force constants and sums", "known_error": "In our tests on crystals that r²SCAN makes metals without moments, the entropy at 298 K was typically 2% from the measured one and at worst 13% too low (13 crystals), the highest optical frequency at Γ, without any longitudinal shift, typically 4% and at worst 14% (14), and the zone's boundary wasn't tested."}, "notes": ["The force constants are from frozen waves at 4 distinct wavevectors, on a superlattice that is at least 6 Å across. The softest waves were calculated again with more k-points.", "The electrons are smeared by 0.15 eV, which weakens any anomaly that comes from the Fermi surface.", "The sums over the modes are given whether or not the crystal survives to each temperature, and leave out anharmonicity, thermal expansion and the electrons' part.", "The k-points can move a metal's low modes far: in our tests a denser mesh raised one by half in one metal, and made a large imaginary one real in another.", "An instability that the Fermi surface causes between the calculated wavevectors could be missed, as could a weak one to a uniform strain.", "The Debye temperature is that of a Debye spectrum with the same mean frequency, and can lie far from the usual one, which rests on the sound waves.", "The dispersion's lines are in the reciprocal axes of the conventional cell, and run from Γ up to the wave that doubles the primitive cell. A point with * is interpolated, which is least sure for the lowest branches, and can make a real mode imaginary. On a superlattice under 10 Å across, a low mode with * can be off by half or more, as one was in our test of HfVGe.", "The values leave out spin–orbit coupling."], "caution": "Some of these results are doubtful; see the notes after them.", "structure": {"cell": {"a": 3.338, "c": 26.747}, "sites": [["W", "1a", 0, 0, 0], ["Mo", "1b", 0, 0, 0.5], ["Mo", "2h", "1/3", "2/3", 0.2507], ["Te", "2g", 0, 0, 0.1806], ["Te", "2g", 0, 0, 0.3208], ["S", "2h", "1/3", "2/3", 0.0564], ["S", "2h", "1/3", "2/3", 0.4437]], "relaxed_in": "r²SCAN+rVV10", "starting_structure": "a calculated one from the Alexandria database"}, "values": {"has_imaginary_modes": null, "highest_frequency_cm-1": 438, "optical_frequencies_at_gamma_cm-1": [16, 16, 20, 20, 26, 27, 27, 33, 45, 120, 120, 120, 120, 175, 176, 239, 239, 239, 239, 265, 265, 276, 276, 295, 295, 326, 326, 351, 351, 395, 407, 408, 438], "frequencies_at_zone_boundary_cm-1": {"A": [9, 9, 10, 10, 15, 16, 22, 22, 27, 27, 37, 44, 120, 120, 120, 120, 175, 176, 239, 239, 239, 239, 265, 265, 276, 276, 295, 295, 326, 326, 351, 351, 395, 407, 407, 438], "M": [90, 90, 95, 95, 119, 126, 127, 130, 140, 140, 145, 156, 158, 166, 166, 185, 185, 209, 243, 243, 254, 254, 273, 273, 277, 293, 300, 306, 315, 323, 326, 334, 339, 345, 382, 392], "L": [90, 90, 95, 95, 119, 126, 127, 130, 140, 140, 145, 156, 158, 166, 166, 185, 185, 209, 243, 243, 254, 254, 273, 273, 277, 293, 300, 306, 315, 323, 326, 334, 339, 345, 382, 392]}, "dispersion_cm-1": {"(ζ, 0, 0)": {"ζ = 0": [0, 0, 0, 16, 16, 20, 20, 26, 27, 27, 33, 45, 120, 120, 120, 120, 175, 176, 239, 239, 239, 239, 265, 265, 276, 276, 295, 295, 326, 326, 351, 351, 395, 407, 408, 438], "ζ = 1/4*": [64, 64, 80, 80, 81, 82, 90, 91, 96, 98, 115, 130, 130, 145, 153, 153, 163, 164, 241, 241, 251, 251, 271, 283, 283, 285, 288, 300, 317, 331, 338, 339, 372, 390, 396, 400], "ζ = 1/2": [90, 90, 95, 95, 119, 126, 127, 130, 140, 140, 145, 156, 158, 166, 166, 185, 185, 209, 243, 243, 254, 254, 273, 273, 277, 293, 300, 306, 315, 323, 326, 334, 339, 345, 382, 392]}, "(ζ, ζ, 0)": {"ζ = 0": [0, 0, 0, 16, 16, 20, 20, 26, 27, 27, 33, 45, 120, 120, 120, 120, 175, 176, 239, 239, 239, 239, 265, 265, 276, 276, 295, 295, 326, 326, 351, 351, 395, 407, 408, 438], "ζ = 1/3*": [87, 87, 130, 130, 133, 133, 135, 153, 153, 156, 157, 164, 164, 167, 169, 169, 204, 207, 243, 243, 256, 256, 270, 270, 291, 292, 299, 305, 307, 313, 325, 325, 327, 333, 379, 389], "ζ = 1/2": [90, 90, 95, 95, 119, 126, 127, 130, 140, 140, 145, 156, 158, 166, 166, 185, 185, 209, 243, 243, 254, 254, 273, 273, 277, 293, 300, 306, 315, 323, 326, 334, 339, 345, 382, 392]}, "(0, 0, ζ)": {"ζ = 0": [0, 0, 0, 16, 16, 20, 20, 26, 27, 27, 33, 45, 120, 120, 120, 120, 175, 176, 239, 239, 239, 239, 265, 265, 276, 276, 295, 295, 326, 326, 351, 351, 395, 407, 408, 438], "ζ = 1/4*": [5, 5, 8, 13, 13, 21, 21, 22, 27, 27, 36, 45, 120, 120, 120, 120, 175, 176, 239, 239, 239, 239, 265, 265, 276, 276, 295, 295, 326, 326, 351, 351, 395, 407, 407, 438], "ζ = 1/2": [9, 9, 10, 10, 15, 16, 22, 22, 27, 27, 37, 44, 120, 120, 120, 120, 175, 176, 239, 239, 239, 239, 265, 265, 276, 276, 295, 295, 326, 326, 351, 351, 395, 407, 407, 438]}}, "density_of_states": {"bin_width_cm-1": 25, "percent_of_modes": [0, 2, 3, 10, 8, 10, 13, 3, 1, 7, 8, 10, 7, 10, 1, 6, 1, 0]}, "mean_frequency_cm-1": 216, "mean_frequency_by_element_cm-1": {"W": 155, "Mo": 215, "Te": 145, "S": 303}, "debye_temperature_of_the_mean_frequency_K": 414, "widest_gap_cm-1": 29, "branch_groups": [{"branches": 18, "range_cm-1": [0, 210], "kinetic_energy_percent": {"Te": 58, "Mo": 20, "W": 14}}, {"branches": 4, "range_cm-1": [239, 256], "kinetic_energy_percent": {"Mo": 72, "Te": 28}}, {"branches": 14, "range_cm-1": [265, 438], "kinetic_energy_percent": {"S": 75, "Mo": 18}}], "zero_point_energy_meV_per_atom": 40.1, "vibrational_free_energy_meV_per_atom": {"50 K": 40, "100 K": 37, "200 K": 22, "298 K": -3, "600 K": -121, "1000 K": -336}, "vibrational_entropy_J_per_K_mol_atoms": {"50 K": 2.5, "100 K": 8.6, "200 K": 20.1, "298 K": 28.6, "600 K": 45.1, "1000 K": 57.7}, "isochoric_heat_capacity_J_per_K_mol_atoms": {"50 K": 5.3, "100 K": 12.7, "200 K": 20.0, "298 K": 22.5, "600 K": 24.3, "1000 K": 24.7}, "isochoric_specific_heat_at_298_K_J_per_g_K": 0.243, "mean_on_site_force_constant_N_per_m": {"W": 347, "Mo": 303, "Te": 181, "S": 185}, "rms_displacement_along_one_axis_at_298_K_Å": null, "rms_displacement_along_one_axis_at_0_K_Å": null, "rms_displacement_by_axis_at_298_K_Å": null}, "ground_state": {"method": "r²SCAN+rVV10", "program": "dft", "energy_above_hull_meV_per_atom": 87, "magnetic_order": "none"}, "notes_on_the_results": {"notes": ["The zone's boundary is listed only where a wave doubles the cell. The softest mode there has 45% of its kinetic energy on Te, 29% on W and 17% on Mo, and moves the atoms mostly perpendicular to c.", "A mode at Γ or on the zone's boundary is too soft, beside the calculation's noise, to be sure of its frequency or that it's real, so the displacements are unsettled and may be far off, and the sums at 50 to 200 K are less sure than the rest.", "It's calculated as a metal, without LO–TO splitting, so if the real crystal has a gap, the top of each band of modes may be too low.", "The remaining notes are on the crystal's structure and ground state.", "The ground state's bands, in r²SCAN+rVV10, touch or overlap only slightly, and that functional can close a real gap.", "Spin–orbit coupling takes the ground state's density of states at the Fermi level from 0.10 to 0.12 per eV per atom."]}, "run_times": {"this_property": ["r²SCAN+rVV10 single point (12 atoms, 384 k-points): 47 s on 4 vCPUs (Intel Xeon).", "r²SCAN+rVV10 single point, 51 runs: from 22 s (12 atoms, 384 k-points) to 7.7 min (24 atoms, 648 k-points) on 16 vCPUs, summing to 80 min.", "phonopy, phonon spectrum and thermal properties from given force constants (12 atoms): 2 s on 4 vCPUs (AMD EPYC).", "phonopy, phonon density of states from given force constants (12 atoms): 1 s on 4 vCPUs (AMD EPYC).", "phonopy, phonon dispersion from given force constants (12 atoms): 2 s on 4 vCPUs (AMD EPYC).", "Together these used 21 vCPU-hours."]}}